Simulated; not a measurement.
{"formula": "La3GeSb", "space_group": "Cmcm", "property": "a calculation that gave no result", "of": {"calculation": "magnetocrystalline anisotropy", "settings": {"functional": "r2SCAN", "self-consistent": false}}, "method": {"name": "magnetocrystalline anisotropy, for the crystal as relaxed in r²SCAN+rVV10", "program": "dft"}, "notes": ["The remaining notes are on the crystal's structure and ground state.", "r²SCAN+rVV10 can give a metal moments that are too large, or that the real one lacks, and can choose the wrong order."], "caution": "The crystal's structure or ground state is in some doubt; see the notes after the results.", "structure": {"cell": {"a": 4.542, "b": 12.329, "c": 11.524}, "sites": [["La", "4c", 0, 0.0566, 0.25], ["La", "8f", 0, 0.3494, 0.057], ["Ge", "4a", 0, 0, 0], ["Sb", "4c", 0, 0.7554, 0.25]], "relaxed_in": "r²SCAN+rVV10", "starting_structure": "a calculated one from the Alexandria database"}, "ground_state": {"method": "r²SCAN+rVV10", "program": "dft", "energy_above_hull_meV_per_atom": 80, "magnetic_order": "ferromagnetic", "kind_of_order_is_decided_in_this_method": false}, "notes_on_the_results": {"notes": ["The anisotropy is not settled, since the spins' response to spin–orbit coupling could not be solved.", "The remaining notes are on the crystal's structure and ground state.", "The magnetic order is undecided, since a rougher run with opposed spins, which are slight within the atomic spheres, ended near or below parallel spins and wasn't followed up."]}, "run_times": {"this_calculation": ["r²SCAN single point with force-theorem magnetic anisotropy, stopped by an error (10 atoms, 144 k-points, spin-polarised): 40 s on 16 vCPUs (AMD EPYC)."]}}